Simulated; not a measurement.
{"material": "amorphous SiO₂/largely crystalline HfO₂ with an oxide layer of 75% Pb and 25% Th", "family": "dipole layers between amorphous silica and largely crystalline hafnia", "design": {"dopant": "Pb", "codopant": "Th", "share": 25}, "added_cations_1e14_per_cm2": {"Pb": 5.44, "Th": 1.81}, "method": "Learned potentials made this structure. NEP89 quenched the two films, and PET-MAD relaxed them, and then, with every mass set to 25 u, melted the middle of the stack at 5000 K, held it at 3200 K for 4.5 ps, cooled it to 1400 K in 9 ps and then to 100 K, and relaxed it. r²SCAN at 500 eV (PAW, Γ point, dipole correction) then relaxed it for up to 12 steps, towards 0.12 eV/Å. Atoms tagged 0 stayed where the potentials put them, and those tagged 2 moved as one body. The undoped stacks' and crystalline oxides' values were calculated beforehand in the DFT code, with the same PAW files. A threshold shift is the vacuum step of a blank, which is the same stack with a layer of HfO₂, less this stack's.", "check_against_measurements": "This method missed its check: for six elements, differences between mean shifts were 0.32 V off, where 0.25 was allowed and predicting no change gives 0.44. That supports a large change's direction, and not its size. The other quantities are unchecked. No measured shift was compared for Pb. No measured shift was compared for Th.", "limits": "There is no silicon channel, gate metal or fixed charge, and the layer was put at the interface by hand. The potentials have no explicit long-range electrostatics. PET-MAD's energies favour large dipoles more than r²SCAN's do, so it probably exaggerates differences between layers. The slab's free faces can set its gap. The melt's height is fixed by an assumed volume for each oxide, which the added thickness mostly repeats.", "note": "This is one small glass. Its step scatters from glass to glass by 0.6 to 1.2 V, depending on the layer, so only the mean of many is a prediction. A state's shares are as the DFT code divides it among the atoms, and another division would give other shares.", "zero_of_the_shifts": "The blank only adds HfO₂ to HfO₂, which should shift nothing, yet its vacuum step lies 0.26 ± 0.05 V from that of the stack with no layer, for an unknown cause. So the zero of these shifts is unsure by about that much, and those from the blank were mostly more negative than the measured ones.", "threshold_shift_of_all_cells_V": {"mean": -0.705, "standard_error": 0.078, "cells": 128, "mean_from_the_stack_with_no_layer": -0.44}, "r2SCAN": {"vacuum_step_hafnia_less_silica_eV": -0.04, "slab_gap_eV": 2.792, "highest_filled_state_shares": {"O": 0.71, "Si": 0.01, "Hf": 0.01, "Pb": 0.18, "Th": 0.09}, "lowest_empty_state_shares": {"O": 0.37, "Si": 0.02, "Hf": 0.0, "Pb": 0.6, "Th": 0.0}, "threshold_shift_V": -1.552, "largest_force_left_eV_per_angstrom": 0.11, "dopants": {"Pb": {"effective_coordination_number": 3.1, "oxygen_bond_angstrom": 2.319, "share_of_its_oxygens_on_Si": 0.47, "share_of_its_oxygens_on_Hf": 0.6}, "Th": {"effective_coordination_number": 5.12, "oxygen_bond_angstrom": 2.284, "share_of_its_oxygens_on_Si": 0.27, "share_of_its_oxygens_on_Hf": 0.82}}, "Si_O_Si_bridges": 42, "oxygens_on_one_Si": 12, "O_O_bonds": 0}, "structure_from_the_learned_potentials": {"cell_angstrom": [10.5, 10.5, 30.0], "elements": "O O O Si O O Si O O Si Si Si O O Si Si O Si O Si O Si Si Si O O Si O Si O O O Si Si O O Si O O Si O O Si O O O O O O O O O O Si O Si Si O O Si O O O O O O O O Si O O O O O O O Hf Hf Hf Hf Hf Hf O Hf O Hf O O O O Hf O Hf O O O Hf O O Hf O O O O O O Hf Hf O O O O Hf Hf O O O O O O O O O O Hf O O O O O Hf Hf Hf Hf O Hf O Hf O O O O O Hf O O O O O Pb Pb Pb Th O O Pb Th Pb O Pb O O", "tags": "100100001000001110111101111100100010100001000010111100110001100001110101211222212111111212221122221122111111212121212111212221212211222212121221111111111111111111", "positions_angstrom": [[1.964, 9.837, 13.155], [1.394, 6.51, 7.627], [8.62, 4.161, 5.37], [9.994, 7.578, 11.229], [8.257, 10.079, 8.909], [5.277, 7.773, 5.842], [3.845, 8.242, 6.409], [9.301, 0.424, 6.808], [5.109, 8.367, 10.29], [4.896, 7.31, 9.12], [1.675, 0.043, 8.995], [8.517, 4.153, 8.498], [9.757, 8.275, 7.541], [2.667, 0.768, 7.958], [8.207, 10.122, 10.551], [7.229, 2.423, 11.225], [5.85, 2.296, 12.155], [6.628, 7.547, 6.695], [4.328, 6.0, 9.868], [2.864, 0.06, 11.979], [4.075, 2.171, 10.158], [3.983, 2.89, 17.411], [4.367, 3.67, 6.412], [5.524, 8.937, 11.723], [9.351, 9.066, 11.066], [0.181, 4.389, 11.271], [9.161, 4.805, 11.252], [0.752, 7.708, 12.219], [2.022, 5.938, 6.244], [6.277, 7.185, 8.262], [6.901, 9.678, 11.37], [3.202, 4.806, 6.278], [3.911, 0.792, 6.948], [8.727, 9.536, 7.459], [6.547, 2.634, 9.732], [3.847, 7.892, 8.013], [1.7, 8.186, 13.43], [3.892, 2.138, 5.99], [4.679, 3.568, 8.002], [0.535, 7.675, 8.348], [0.061, 2.708, 6.538], [8.066, 3.683, 11.888], [7.195, 4.681, 6.04], [7.486, 8.92, 6.628], [1.434, 8.998, 8.591], [0.747, 5.16, 5.528], [3.186, 4.245, 17.071], [3.81, 9.864, 6.167], [0.086, 7.083, 9.789], [8.277, 1.178, 11.085], [9.002, 6.392, 11.795], [3.176, 1.578, 12.539], [7.202, 4.192, 7.578], [10.064, 4.243, 6.189], [4.799, 3.32, 18.782], [1.38, 7.134, 16.249], [5.148, 2.332, 8.93], [7.341, 6.294, 5.979], [0.371, 0.977, 8.794], [4.262, 2.548, 11.758], [2.13, 0.047, 10.553], [2.702, 7.331, 5.655], [9.688, 4.899, 7.641], [8.979, 2.593, 8.614], [5.714, 4.137, 5.562], [3.105, 7.455, 13.451], [0.662, 5.672, 16.326], [8.37, 4.978, 9.831], [9.943, 1.676, 7.663], [5.694, 7.919, 12.956], [5.21, 1.019, 7.944], [4.349, 9.988, 12.024], [10.031, 0.856, 24.63], [9.849, 9.734, 20.976], [1.141, 10.279, 16.198], [1.281, 3.25, 22.614], [3.034, 4.667, 23.096], [1.281, 2.004, 24.202], [8.287, 7.249, 24.205], [4.572, 7.594, 14.929], [6.533, 4.668, 23.095], [8.218, 4.068, 20.242], [5.511, 7.042, 19.763], [8.451, 8.106, 20.508], [0.694, 1.964, 19.866], [2.546, 0.824, 19.552], [8.384, 8.797, 18.682], [8.293, 8.498, 22.623], [5.648, 5.667, 17.483], [1.283, 5.777, 22.815], [10.034, 9.913, 23.108], [1.285, 8.499, 22.622], [1.37, 3.808, 20.487], [8.04, 6.266, 19.623], [10.037, 8.545, 24.585], [3.033, 8.547, 24.578], [8.282, 2.002, 24.2], [3.031, 3.3, 24.57], [8.474, 6.503, 16.997], [5.051, 2.507, 20.599], [10.032, 3.298, 24.576], [4.782, 0.529, 22.812], [3.031, 2.393, 20.664], [6.359, 7.882, 15.98], [5.585, 8.982, 18.245], [4.731, 0.664, 19.798], [4.92, 8.967, 20.154], [10.08, 9.625, 17.159], [4.784, 5.781, 22.807], [3.778, 4.064, 11.971], [6.53, 3.298, 24.566], [6.702, 9.38, 20.967], [3.031, 9.915, 23.104], [9.48, 0.919, 19.762], [3.038, 6.104, 24.624], [3.028, 1.572, 17.717], [8.285, 0.525, 22.816], [10.031, 4.473, 21.041], [0.574, 7.805, 17.502], [5.211, 5.645, 14.47], [3.032, 0.859, 24.626], [2.956, 7.739, 19.626], [1.28, 0.527, 22.817], [4.78, 3.255, 22.612], [6.532, 9.916, 23.104], [6.328, 4.191, 20.933], [6.534, 6.105, 24.623], [1.048, 9.981, 19.072], [8.288, 3.25, 22.614], [8.285, 5.778, 22.812], [9.986, 5.91, 18.279], [6.782, 7.216, 18.034], [4.781, 2.005, 24.196], [4.786, 7.251, 24.202], [10.033, 6.103, 24.628], [10.034, 4.665, 23.1], [8.743, 9.338, 15.77], [1.284, 7.25, 24.206], [3.07, 4.846, 20.96], [6.535, 8.547, 24.576], [2.946, 9.845, 20.973], [4.784, 8.503, 22.62], [6.53, 0.858, 24.624], [1.305, 8.5, 20.404], [9.275, 0.77, 17.893], [0.926, 7.887, 14.829], [3.016, 7.115, 16.323], [10.325, 7.218, 20.085], [4.853, 2.437, 16.128], [8.362, 7.387, 14.927], [2.299, 4.707, 10.191], [6.406, 4.332, 15.861], [2.804, 0.757, 15.335], [1.734, 2.499, 15.042], [7.929, 2.073, 20.112], [5.61, 5.624, 12.187], [3.75, 5.753, 18.907], [6.44, 10.205, 16.54], [1.336, 5.089, 18.97], [2.242, 4.546, 14.929], [9.122, 4.15, 18.49], [4.376, 9.6, 15.235]]}, "structure_after_r2SCAN": {"cell_angstrom": [10.5, 10.5, 30.0], "elements": "O O O Si O O Si O O Si Si Si O O Si Si O Si O Si O Si Si Si O O Si O Si O O O Si Si O O Si O O Si O O Si O O O O O O O O O O Si O Si Si O O Si O O O O O O O O Si O O O O O O O Hf Hf Hf Hf Hf Hf O Hf O Hf O O O O Hf O Hf O O O Hf O O Hf O O O O O O Hf Hf O O O O Hf Hf O O O O O O O O O O Hf O O O O O Hf Hf Hf Hf O Hf O Hf O O O O O Hf O O O O O Pb Pb Pb Th O O Pb Th Pb O Pb O O", "tags": "100100001000001110111101111100100010100001000010111100110001100001110101211222212111111212221122221122111111212121212111212221212211222212121221111111111111111111", "positions_angstrom": [[1.924, 9.953, 13.089], [1.394, 6.51, 7.627], [8.62, 4.161, 5.37], [9.99, 7.587, 11.216], [8.257, 10.079, 8.909], [5.277, 7.773, 5.842], [3.845, 8.242, 6.409], [9.301, 0.424, 6.808], [5.067, 8.382, 10.276], [4.896, 7.31, 9.12], [1.675, 0.043, 8.995], [8.517, 4.153, 8.498], [9.757, 8.275, 7.541], [2.667, 0.768, 7.958], [8.213, 10.141, 10.547], [7.244, 2.431, 11.216], [5.869, 2.297, 12.148], [6.628, 7.547, 6.695], [4.329, 5.995, 9.837], [2.868, 0.141, 11.954], [4.073, 2.222, 10.157], [3.916, 3.203, 17.26], [4.367, 3.67, 6.412], [5.5, 8.994, 11.684], [9.331, 9.069, 11.063], [0.178, 4.395, 11.216], [9.164, 4.813, 11.236], [0.762, 7.761, 12.172], [2.022, 5.938, 6.244], [6.277, 7.185, 8.262], [6.873, 9.72, 11.306], [3.202, 4.806, 6.278], [3.911, 0.792, 6.948], [8.727, 9.536, 7.459], [6.554, 2.619, 9.721], [3.847, 7.892, 8.013], [1.68, 8.318, 13.371], [3.892, 2.138, 5.99], [4.679, 3.568, 8.002], [0.535, 7.675, 8.348], [0.061, 2.708, 6.538], [8.073, 3.692, 11.873], [7.195, 4.681, 6.04], [7.486, 8.92, 6.628], [1.434, 8.998, 8.591], [0.747, 5.16, 5.528], [3.105, 4.542, 16.906], [3.81, 9.864, 6.167], [0.072, 7.087, 9.776], [8.296, 1.192, 11.081], [9.01, 6.398, 11.783], [3.19, 1.65, 12.516], [7.202, 4.192, 7.578], [10.064, 4.243, 6.189], [4.7, 3.659, 18.634], [1.309, 7.389, 16.193], [5.148, 2.332, 8.93], [7.341, 6.294, 5.979], [0.371, 0.977, 8.794], [4.297, 2.602, 11.753], [2.139, 0.096, 10.532], [2.702, 7.331, 5.655], [9.688, 4.899, 7.641], [8.979, 2.593, 8.614], [5.714, 4.137, 5.562], [3.095, 7.61, 13.4], [0.573, 5.945, 16.274], [8.352, 4.988, 9.821], [9.943, 1.676, 7.663], [5.675, 8.017, 12.941], [5.21, 1.019, 7.944], [4.347, 10.071, 11.952], [9.96, 1.237, 24.486], [9.809, 10.1, 20.844], [1.085, 10.49, 15.998], [1.21, 3.63, 22.47], [2.963, 5.048, 22.951], [1.21, 2.385, 24.058], [8.216, 7.63, 24.061], [4.522, 7.794, 14.909], [6.462, 5.049, 22.95], [8.155, 4.376, 20.119], [5.425, 7.432, 19.601], [8.399, 8.498, 20.386], [0.632, 2.318, 19.68], [2.453, 1.181, 19.399], [8.378, 9.22, 18.562], [8.222, 8.879, 22.478], [5.584, 6.025, 17.363], [1.212, 6.158, 22.67], [9.963, 10.294, 22.964], [1.214, 8.88, 22.477], [1.295, 4.144, 20.357], [7.968, 6.664, 19.513], [9.966, 8.926, 24.44], [2.962, 8.928, 24.434], [8.212, 2.383, 24.056], [2.96, 3.68, 24.426], [8.443, 6.892, 16.909], [4.933, 2.876, 20.472], [9.961, 3.679, 24.431], [4.711, 0.91, 22.667], [2.929, 2.732, 20.537], [6.329, 8.162, 15.844], [5.581, 9.375, 18.077], [4.648, 1.039, 19.648], [4.855, 9.358, 19.991], [10.001, 9.928, 16.972], [4.713, 6.162, 22.662], [3.848, 4.119, 11.992], [6.459, 3.679, 24.422], [6.624, 9.752, 20.817], [2.96, 10.296, 22.96], [9.463, 1.216, 19.508], [2.966, 6.485, 24.479], [2.959, 1.888, 17.554], [8.214, 0.906, 22.671], [9.968, 4.851, 20.887], [0.521, 8.12, 17.412], [5.178, 5.812, 14.466], [2.961, 1.24, 24.482], [2.884, 8.112, 19.474], [1.209, 0.908, 22.673], [4.709, 3.636, 22.467], [6.461, 10.297, 22.959], [6.253, 4.512, 20.755], [6.463, 6.486, 24.478], [0.95, 10.344, 18.907], [8.217, 3.63, 22.469], [8.214, 6.159, 22.667], [9.924, 6.251, 18.217], [6.727, 7.581, 17.916], [4.71, 2.385, 24.052], [4.715, 7.632, 24.057], [9.962, 6.484, 24.483], [9.963, 5.045, 22.955], [8.682, 9.615, 15.568], [1.213, 7.631, 24.062], [3.021, 5.176, 20.812], [6.464, 8.928, 24.431], [2.854, 10.226, 20.826], [4.713, 8.884, 22.475], [6.459, 1.239, 24.48], [1.24, 8.867, 20.259], [9.276, 1.142, 17.62], [0.871, 8.078, 14.75], [2.948, 7.374, 16.285], [10.266, 7.576, 19.985], [4.844, 2.74, 16.021], [8.33, 7.626, 14.809], [2.372, 4.732, 10.234], [6.433, 4.574, 15.899], [2.759, 1.01, 15.235], [1.698, 2.738, 14.848], [7.976, 2.399, 19.947], [5.676, 5.71, 12.295], [3.673, 6.107, 18.777], [6.389, 10.521, 16.285], [1.287, 5.438, 18.857], [2.128, 4.8, 14.825], [8.998, 4.517, 18.347], [4.309, 9.798, 15.099]]}, "run_times": ["melt and quench of 2 cells with the learned potential PET-MAD, 64 runs (162 atoms): 2,107 to 6,017 s each on 4 vCPUs (AMD EPYC, Intel Xeon).", "r²SCAN relaxation, 128 runs (162 atoms): 150 to 1,161 s each on 16 vCPUs (AMD EPYC, Intel Xeon).", "HSE06 single point, 4 runs (162 atoms): 513 to 1,019 s each on 16 vCPUs (AMD EPYC, Intel Xeon)."]}